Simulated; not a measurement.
{"formula": "SrScPt", "space_group": "P4/nmm", "property": "optical response and colour of a metal", "method": {"name": "r²SCAN", "program": "dft", "known_error": "In our tests on 21 metals, its reflectance near 633 nm missed the measured one by 4 percentage points in the median, but by 19 to 28 in copper, TiN and AuAl₂, and in an earlier test by 38 in VN."}, "notes": ["The spectrum is that of independent particles, without local fields or spin–orbit coupling. The free electrons' damping isn't calculated, but taken as 0.1 eV. The transitions between bands are smeared by 0.1 eV, and their lifetimes, which would smooth peaks and dips, are left out.", "A reflectance is a flat surface's at normal incidence, and the colour is that of its mirror reflection in daylight. They and ε are means over polarisations. The film is free-standing and has that mean ε, and the sunlight is AM1.5G. The sphere is far smaller than the wavelength, and a value for a range is a mean over photon energy.", "The lowest plasmon is taken as the first energy at which ε₁ rises through zero with an ε₂ under 2, or under 5 if that zero is sharp. The strongest peak of energy loss can lie far higher. Over 8 eV ε₁ often grazes zero, so the plasmon can be many eV wide, and another zero could have counted. Its energy hasn't been tested against measurement."], "structure": {"origin_choice": 2, "cell": {"a": 4.532, "c": 7.922}, "sites": [["Sr", "2c", 0.25, 0.25, 0.3546], ["Sc", "2a", 0.75, 0.25, 0], ["Pt", "2c", 0.25, 0.25, 0.8107]], "relaxed_in": "r²SCAN", "starting_structure": "a calculated one from the Open Quantum Materials Database"}, "values": {"unscreened_plasma_energy_of_free_electrons_eV": 2.88, "least_unscreened_plasma_energy_over_polarisations_eV": 1.71, "polarisation_of_plasmon_and_onset": "across c", "lowest_plasmon_eV": 10.23, "interband_onset_eV": null, "reflectance_percent": {"450 nm": 37, "550 nm": 52, "633 nm": 58, "650 nm": 58}, "permittivity_at_633_nm": {"ε1": -5.9, "ε2": 14}, "interband_ε2": {"0.5 eV": 41, "0.75 eV": 26, "1 eV": 13, "1.25 eV": 15, "1.5 eV": 24, "2 eV": 13, "3 eV": 4.9, "5 eV": 7.9}, "plasmonic_quality_−ε1/ε2_at_633_nm": 0.41, "colour_CIELAB": {"L*": 76, "a*": 6, "b*": 16, "C*": 17}, "sunlight_absorbed_by_an_opaque_piece_percent": 49, "daylight_through_a_10_nm_film_percent": 44, "width_of_hyperbolic_range_eV": 0.0, "absorption_of_a_small_sphere_in_water_um2_per_um3": {"400 to 700 nm": 29, "700 to 1350 nm": 6.4}, "mean_interband_ε2_from_800_to_2500_nm": 21}, "ground_state": {"method": "r²SCAN", "program": "dft", "energy_above_hull_meV_per_atom": 5, "magnetic_order": "none"}, "notes_on_the_results": {"notes": ["The free electrons' plasma energy is 2.88 eV (3.3 across c and 1.7 along c). The plasmon is given for light polarised across c, where the crystal conducts best. That polarisation's ε₁ first rises through zero at 1.16 eV, but with an ε₂ of 14 that is too damped to count as a plasmon. The lowest zero that is sharp, or has little loss, is the plasmon at 10.23 eV. By axis, the lowest plasmons are: none under 8 eV (a zero at 1.16 eV is too damped) across c and 3.03 eV (a zero at 0.23 eV is too damped) along c.", "Up to 8 eV, the mean ε₂ of the transitions between bands has local peaks of 24 at 1.6 eV and 8.7 at 5.2 eV. For light polarised across c, the ε₂ of the transitions between bands is already over 1 at 0.3 eV, the lowest energy that is looked at, so no onset is given. A clear window, in which it stays under 1 just above the plasmon, is looked for only where the plasmon lies under 5 eV.", "At 633 nm, depending on the polarisation, it reflects 58% across c and 60% along c, a contrast of 2 points.", "Between 0.5 and 5 eV, a small sphere of it in water absorbs with its most prominent peak at 2.94 eV, where its cross-section for each volume is 44 μm² per μm³ and ε is −1.5 + 4.5i for the polarisation that absorbs most. By 5 eV that cross-section has risen further, to 53. The sphere's plasmon needs ε₁ near −3.5 and a small ε₂.", "From 0.3 eV, the lowest energy that is looked at, to 1.15 eV, ε₁ is negative for one polarisation and positive for another, and that is the widest of several such stretches. But to count as hyperbolic it has to be larger in size than ε₂ in both, and no such range is 0.05 eV wide. Within that stretch it comes nearest at 0.36 eV, where ε is −49 + 71i across c and 23 + 35i along c."]}, "run_times": {"this_property": ["r²SCAN single point with independent-particle optics (6 atoms, 384 k-points, 75 empty bands): 5.5 min on 4 vCPUs (AMD EPYC)."]}}